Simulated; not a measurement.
{"formula": "La2Hf2O7", "space_group": "Fd-3m", "property": "doping limits", "method": {"name": "r²SCAN supercells of the charged native defects, at one k-point, corrected for their size, and set against HSE06's band edges", "program": "VASP 6.6.1, with our DFT code for the band edges and the permittivity, and pydefect 0.10.1 for the correction", "known_error": "Where two crystals' limits differed by 0.75 eV or more, the one with the lower value had reached the higher measured carrier density in 26 of 26 p-type pairs, mostly against three oxides, and 36 of 47 n-type ones, and in wide gaps the limits can be too hopeful by 0.7 eV or more."}, "notes": ["The limits are from vacancies of La, Hf and O; interstitial La, Hf and O; the antisites O on La, O on Hf, La on O, Hf on O, Hf on La and La on Hf. Net charges are in brackets, with any spin. With its electrons paired, each is taken at its usual charges, or, if it has none, at growing charges of both signs, up to one that is too great for it, and beyond 4 only as far as its ions' full charges lead. Unpaired electrons are tried where one of those states has a level for them. A listed state needn't be the defect's stable one anywhere in the gap, and at a high charge may include carriers that the host traps beside it. The supercell has 88 atoms, and its images lie 10.8 Å apart. There, at one mean-value k-point, away from Γ, VASP relaxed 95 defect structures with PBEsol, and then, with r²SCAN, each defect's best at each charge that it held. A relaxation stops, often at its first step in the second functional, once it is predicted to gain under 4 meV more in the first or 8 meV in the second, and that gain is counted. One that runs out of steps may have up to 50 meV left. The size correction (after Kumagai and Oba) uses a static permittivity of 27.", "A limit is the Fermi level at which the first of these native defects costs nothing, and says nothing of whether a dopant dissolves or is shallow.", "The remaining notes are on the crystal's structure and ground state.", "The gap in r²SCAN is typically 20 to 30% too narrow, by our tests."], "caution": "The crystal's structure or ground state is in some doubt; see the notes after the results.", "structure": {"origin_choice": 2, "cell": {"a": 10.773}, "sites": [["La", "16c", 0, 0, 0], ["Hf", "16d", 0.5, 0.5, 0.5], ["O", "8a", 0.125, 0.125, 0.125], ["O", "48f", 0.42, 0.125, 0.125]], "relaxed_in": "r²SCAN", "starting_structure": "a calculated one from the Materials Project"}, "values": {"host_band_gap_eV": 5.98, "p_type_limit_above_valence_band_eV": 1.15, "n_type_limit_below_conduction_band_eV": 0.77, "growth_for_these_limits": "the best for each doping"}, "ground_state": {"method": "r²SCAN", "program": "our DFT code", "energy_above_hull_meV_per_atom": 0, "magnetic_order": "none"}, "notes_on_the_results": {"notes": ["Aligned by the mean electrostatic potential, HSE06's valence-band top lies 0.73 eV below r²SCAN's, and its conduction-band bottom 0.39 eV above r²SCAN's, whose gap is 4.86 eV with the supercell's settings. These values leave out spin–orbit coupling, which narrows the ground state's gap by 0.06 eV. HSE06 can make a gap this wide too narrow, and both limits too hopeful. In our tests the limits were up to 0.7 eV too hopeful in main-group oxides and nitrides, and the gaps fell shortest in salts, while those of titanates and a tantalate were about right. The chemical potentials are bounded by the crystal's competing phases, calculated in our DFT code with r²SCAN at 0 K, and by O₂ at 1000 K and 1 bar, with free energies from CODATA and the NIST-JANAF tables. Any lower form of its own formula is ignored.", "p-type limit: 1.15 eV, counted from the valence-band top into the gap. With the Fermi level there, the O vacancy (2+) costs nothing. This is in the growth that favours p-type doping most, with chemical potentials, counted from the elements at 0 K, of −7.56 eV for La, −9.76 eV for Hf and −1.10 eV for O, in equilibrium with O₂ gas at 1000 K and 1 bar and solid La₂O₃ from the Materials Project.", "In that growth, with the Fermi level at the valence-band top, the formation energies, in the order in which the donors would pin it, are −2.30 eV for the O vacancy (2+), −5.17 eV for Hf on O (6+), −3.00 eV for interstitial Hf (4+), −2.53 eV for La on O (5+), −1.90 eV for Hf on O (5+, spin 1/2), −0.82 eV for interstitial La (3+), −0.23 eV for Hf on La (+), 0.56 eV for La on O (4+, spin 1/2), 1.07 eV for interstitial Hf (3+, spin 1/2), 1.74 eV for Hf on O (4+), 1.39 eV for the O vacancy (+, spin 1/2), 4.38 eV for La on O (3+), 3.80 eV for interstitial La (2+, spin 1/2), 6.05 eV for Hf on O (3+, spin 1/2), 6.21 eV for O on Hf (2+, spin 1), 8.97 eV for La on O (2+, spin 1/2), 10.33 eV for Hf on O (2+, spin 1), 6.88 eV for O on La (+), 7.33 eV for O on Hf (+, spin 1/2), 13.68 eV for La on O (+, spin 1) and 15.10 eV for Hf on O (+, spin 1/2). Around the O vacancy (2+), its 2 nearest Hf (at first 2.09 Å away) move about 0.25 Å outwards.", "n-type limit: 0.77 eV, counted from the conduction-band bottom into the gap. With the Fermi level there, interstitial O (2−) costs nothing. This is in the growth that favours n-type doping most, with chemical potentials, counted from the elements at 0 K, of −0.24 eV for La, 0.00 eV for Hf and −5.98 eV for O, in equilibrium with elemental Hf and solid La₂O₃ from the Materials Project.", "In that growth, with the Fermi level at the conduction-band bottom, the formation energies, in the order in which the acceptors would pin it, are −1.54 eV for interstitial O (2−), −1.05 eV for La on Hf (2−, spin 1/2), −1.51 eV for the La vacancy (3−), −0.31 eV for La on Hf (−), −0.21 eV for O on La (5−), 0.14 eV for O on Hf (6−), 0.34 eV for the Hf vacancy (4−), 2.26 eV for O on La (4−, spin 1/2), 2.50 eV for Hf on O (4−), 2.84 eV for La on O (4−, spin 1/2), 3.84 eV for O on Hf (5−, spin 1/2), 3.14 eV for Hf on O (3−, spin 1/2), 3.34 eV for La on O (3−), 4.77 eV for the Hf vacancy (3−, spin 1/2), 5.04 eV for O on La (3−), 7.08 eV for O on Hf (4−), 3.55 eV for the La vacancy (2−, spin 1/2), 3.73 eV for Hf on O (2−), 4.66 eV for La on O (2−, spin 1/2), 10.82 eV for O on Hf (3−, spin 1/2), 4.30 eV for interstitial O (−, spin 1/2), 4.59 eV for Hf on O (−, spin 1/2), 10.16 eV for O on La (2−, spin 1/2), 5.41 eV for La on O (−), 14.47 eV for O on Hf (2−), 14.86 eV for O on La (−) and 18.36 eV for O on Hf (−, spin 1/2). Interstitial O (2−) has 4 Hf at 2.16 Å and 6 O at 2.48 Å.", "O on La (3+), O on La (2+), O on Hf (4+) and O on Hf (3+) are left out, since each doesn't hold that charge here, and takes electrons from the valence band or from distant atoms. Whether a defect holds a charge was tested only in PBEsol or r²SCAN, so a state that is left out might be held with the Fermi level between r²SCAN's band edge and HSE06's. One of the runs for each of Hf on O (6+), O on La (4−, spin 1/2) and O on Hf (3−, spin 1/2) gave no usable energy, so a cheaper form may have been missed. A hole or an electron in a wide orbital that is made of a band's own states is taken to move with that band's edge from r²SCAN to HSE06. The formation energies above include that change, which is 0.73 eV for interstitial O (−, spin 1/2).", "The remaining notes are on the crystal's structure and ground state.", "Learned potentials relaxed some other structures of this formula and put them higher, and DFT didn't calculate them, so one may still be lower."]}, "run_times": {"this_property": ["Our DFT code, HSE06 single point with band energies (22 atoms, 16 k-points, bands at 1 k-point): 55 s on 16 vCPUs (AMD EPYC).", "Our DFT code, r²SCAN single point with band energies (22 atoms, 4×4×4 k-mesh, bands at 4 k-points): 9 s on 4 vCPUs (AMD EPYC).", "Our DFT code, r²SCAN DFPT Γ-point phonons, permittivity and Born charges with their ground state (22 atoms, 3×3×3 k-mesh, further k-points of its own for the field's response): 45 s on 16 vCPUs (AMD EPYC).", "pydefect, finite-size charge corrections, 143 runs: 2 to 10 s each on 4 vCPUs, summing to 6.1 min.", "Its runs, timed or not, include those on the perfect crystal, and any on an element, but not those behind its hull of competing phases."]}}